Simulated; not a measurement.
{"formula": "Sr2Pd3Sn4Ge", "space_group": "P-4m2", "property": "Bader charges", "method": {"name": "r²SCAN, with Bader's analysis of the density", "program": "our DFT code", "known_error": "In our tests on over 100 crystals, our DFT code's and VASP's mean charges of an element differed by 0.01 e in the median, and by about 0.3 e at most, in perchlorates, where our DFT code's match a calculation with all the electrons."}, "notes": ["Sites are numbered by element in the order of the structure's list, and are given only where an element's atoms differ by 0.05 e or more.", "A Bader charge is not an oxidation state: in a salt it's usually smaller, and in an alloy it also counts how the atoms share the space.", "Our own script averages the atoms' charges, and gives any maximum of the density on a bond between two like atoms of a non-metal or metalloid to those atoms.", "Electrons between the atoms, as in an electride, count as an atom's unless the density has a maximum there.", "The values leave out spin–orbit coupling."], "structure": {"cell": {"a": 4.618, "c": 11.138}, "sites": [["Sr", "2g", 0, 0.5, 0.2491], ["Pd", "1a", 0, 0, 0], ["Pd", "2g", 0, 0.5, 0.6275], ["Sn", "1c", 0.5, 0.5, 0.5], ["Sn", "1d", 0, 0, 0.5], ["Sn", "2g", 0, 0.5, 0.8639], ["Ge", "1b", 0.5, 0.5, 0]], "relaxed_in": "r²SCAN", "starting_structure": "a calculated one from the Alexandria database"}, "values": {"mean_charges_e": {"Sr": 1.42, "Pd": -0.93, "Sn": 0.1, "Ge": -0.45}, "charges_of_unlike_sites_e": {"Pd1": -0.76, "Pd2": -1.01, "Sn1": 0.17, "Sn2": 0.17, "Sn3": 0.02}, "mean_basin_volumes_Å3": {"Sr": 19.9, "Pd": 24.7, "Sn": 24.9, "Ge": 23.8}}, "ground_state": {"method": "r²SCAN", "program": "our DFT code", "energy_above_hull_meV_per_atom": 45, "magnetic_order": "none"}, "run_times": {"this_property": ["Our DFT code, r²SCAN single point with Bader charges (10 atoms, 384 k-points): 35 s on 4 vCPUs (AMD EPYC)."]}}